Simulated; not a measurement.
{"formula": "C14H14N4O6", "space_group": "P-1", "property": "relaxed structure and formation energy", "method": {"name": "r²SCAN+rVV10", "program": "dft", "known_error": "On molecular and organic crystals with hydrogen in our tests, none with a Hubbard U, it put 14 formation energies 0.1 eV per atom below their measured enthalpies, and made volumes 5% too small, on average. Its competing phases and elements may have used any of our builds. Put on one zero, their energies agreed within 0.13 meV per atom in nine of ten, but about one magnetic run in fifty ended in another state."}, "notes": ["The hull is built from a list of measured and predicted phases of these elements, in the same method. Most of those were relaxed by a learned potential and then loosely by DFT, which in a few left the potential's cell as it was.", "The formation energy leaves out zero-point energy, which matters with so much hydrogen, and in our tests those of compounds rich in N–H bonds lay 0.06 to 0.19 eV per atom below their measured enthalpies.", "The cohesive energy is relative to free atoms, and not to free molecules.", "An organic compound can lie far above the hull and still keep, since its bonds change only over high barriers.", "The groups are judged by their atoms' distances, and leave out bonds to metals.", "A label such as C1 counts that element's sites, in the structure's order.", "The formation energy is relative to graphite, H₂ molecules, O₂ molecules and N₂ molecules.", "Our list of phases has no other structure of this formula, so none was compared.", "In a crystal of molecules, the gap in r²SCAN+rVV10 was typically 35 to 45% narrower than by G₀W₀ in our tests."], "structure": {"cell": {"a": 3.599, "b": 7.382, "c": 12.347, "alpha": 97.88, "beta": 88.76, "gamma": 93.96}, "sites": [["C", "2i", 0.0182, 0.3283, 0.2745], ["C", "2i", 0.0136, 0.3281, 0.7858], ["C", "2i", 0.1232, 0.5296, 0.1441], ["C", "2i", 0.1221, 0.5346, 0.6518], ["C", "2i", 0.1405, 0.3603, 0.6824], ["C", "2i", 0.2852, 0.2094, 0.6019], ["C", "2i", 0.4587, 0.0576, 0.9536], ["H", "2i", 0.0428, 0.1901, 0.2917], ["H", "2i", 0.0137, 0.1956, 0.8134], ["H", "2i", 0.2388, 0.2619, 0.1154], ["H", "2i", 0.2324, 0.5459, 0.0637], ["H", "2i", 0.2175, 0.5638, 0.5719], ["H", "2i", 0.4154, 0.0583, 0.7249], ["H", "2i", 0.5011, 0.0402, 0.4108], ["O", "2i", 0.2955, 0.2259, 0.5032], ["O", "2i", 0.3459, 0.2141, 0.9834], ["O", "2i", 0.4892, 0.0151, 0.1431], ["N", "2i", 0.1337, 0.3636, 0.1753], ["N", "2i", 0.3935, 0.0636, 0.6425]], "relaxed_in": "r²SCAN+rVV10", "before_relaxation": {"source": "a measured one, of the deuterated compound, from the Crystallography Open Database", "space_group": "P-1", "cell": {"a": 3.723, "b": 7.429, "c": 12.316, "alpha": 98.26, "beta": 90.02, "gamma": 91.71}, "sites": [["C", "2i", 0.0008, 0.3195, 0.2779], ["C", "2i", 0.0279, 0.3419, 0.7869], ["C", "2i", 0.1169, 0.5128, 0.1464], ["C", "2i", 0.1439, 0.54, 0.6515], ["C", "2i", 0.1588, 0.3683, 0.6842], ["C", "2i", 0.3021, 0.2141, 0.6046], ["C", "2i", 0.499, 0.0634, 0.9547], ["H", "2i", 0.023, 0.1983, 0.2951], ["H", "2i", 0.025, 0.2274, 0.8131], ["H", "2i", 0.22, 0.247, 0.1301], ["H", "2i", 0.226, 0.5221, 0.0777], ["H", "2i", 0.229, 0.5651, 0.581], ["H", "2i", 0.445, 0.0711, 0.7189], ["H", "2i", 0.487, 0.0244, 0.4051], ["O", "2i", 0.3036, 0.2271, 0.5056], ["O", "2i", 0.4266, 0.2258, 0.9842], ["O", "2i", 0.4282, 0.0098, 0.1415], ["N", "2i", 0.1264, 0.3496, 0.1799], ["N", "2i", 0.4171, 0.0702, 0.6463]]}}, "values": {"formation_energy_eV_per_atom": -0.39, "energy_above_hull_meV_per_atom": 181, "cohesive_energy_eV_per_atom": 5.05, "band_gap_eV": 2.07, "gap_is_direct": false, "least_direct_gap_eV": 2.11, "density_g_per_cm3": 1.71, "volume_Å3_per_atom": 8.53, "magnetic_order": "none", "covalent_groups_of_non_metals_per_formula_unit": {"C6H7N2O": 2, "C2O4": 1}, "dimensions_of_bonding": 0, "is_polar": false, "nearest_neighbours_Å": {"H–N": 1.03, "C–H": 1.08, "C–O": 1.24, "C–C": 1.38}, "neighbours": {"C1 and C3": "1 H at 1.08 Å, 1 N at 1.34 Å and 1 C at 1.38 Å (N–C–C 120°)", "C2 and C4": "1 H at 1.08 Å and 2 C at 1.38 to 1.40 Å (C–C–C 119°)", "C5": "3 C (1 at 1.39, 1 at 1.40 and 1 at 1.50 Å)", "C6": "1 O at 1.24 Å, 1 N at 1.33 Å (O–C–N 124°) and 1 C at 1.50 Å", "C7": "2 O at 1.26 Å (126° apart) and 1 C at 1.56 Å", "H1, H2, H4 and H5": "1 C at 1.08 Å", "H3": "1 N at 1.06 Å, facing 1 O at 1.66 Å (N–H···O 144°)", "H6 and H7": "1 N at 1.03 Å, facing 1 O at 1.83 to 1.84 Å (N–H···O 163 to 178°)", "O1, O2 and O3": "1 C at 1.24 to 1.26 Å", "N1": "1 H at 1.06 Å and 2 C at 1.34 Å (C–N–C 122°)", "N2": "2 H at 1.03 Å (118° apart) and 1 C at 1.33 Å"}, "lowest_mixture_of_other_formulas": [{"formula": "NH4CH2O2N", "space_group": "Ibam", "share_of_atoms": 0.434, "formation_energy_eV_per_atom": -0.731, "structure_is_from": "the Materials Project"}, {"formula": "C", "share_of_atoms": 0.303}, {"formula": "NH4HCO3", "space_group": "Pccn", "share_of_atoms": 0.263, "formation_energy_eV_per_atom": -0.965, "structure_is_from": "the Materials Project"}], "energy_above_that_mixture_meV_per_atom": 181}, "measured": ["Measured at 100 K: a = 3.723 Å, b = 7.429 Å, c = 12.316 Å, α = 98.26°, β = 90.02° and γ = 91.71° (Schmidtmann et al., CrystEngComm, 2015; COD 7219985). That crystal had deuterium in place of hydrogen. The relaxed volume is 3.8% smaller. In the measured cell, the relaxed fractional coordinates put the farthest atom 0.31 Å from its measured place.", "Measured: volume 9.09 Å³/atom (100 K, diffraction).", "Measured: volume 9.58 Å³/atom (150 K, diffraction).", "Measured: volume 9.12 Å³/atom (100 K, diffraction)."], "notes_on_the_results": {"notes": ["DFT reaches this structure both by itself and after a learned potential has taken the relaxation's first steps. No distortion of lower symmetry was looked for, except any that an order of spins or orbitals brings, so the crystal may be unstable against one.", "The strongest bonds, judged by their lengths, form separate C₆H₇ON₂ and C₂O₄ groups, and the shortest contact between those is H–O at 1.66 Å. Between atoms other than H it is O–N at 2.60 Å.", "No moments survive from a start with parallel spins.", "The band gap is indirect, from Γ to the zone-boundary point k = (0.5, −0.5, 0.5). The least direct gap lies at the zone-boundary point k = (0.5, −0.5, 0). Here k is in the reciprocal axes of the conventional cell."]}, "run_times": {"relaxation_and_ground_state": ["The learned potential PET-MAD, first guess at the structure, which DFT may not use (38 atoms): 27 s on 4 vCPUs (AMD EPYC).", "r²SCAN+rVV10 single point, 2 runs (38 atoms, 30 k-points, spin-polarised): 12 to 15 s each on 16 vCPUs (Intel Xeon).", "r²SCAN+rVV10 relaxation, 5 runs (38 atoms): from 11 s (24 k-points, 3 steps) to 36 s (30 k-points, 15 steps) on 16 vCPUs (Intel Xeon), summing to 1.7 min.", "r²SCAN+rVV10 single point with band energies, 3 runs (38 atoms, 30 k-points): from 6 s (bands at 15 k-points) to 16 s (bands at 141 k-points) on 16 vCPUs (Intel Xeon), summing to 35 s.", "Together these used 46 vCPU-minutes."]}}